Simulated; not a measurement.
{"formula": "Cu2ZrSn2S5", "space_group": "C2/m", "property": "refractive index and optical absorption", "method": {"name": "r²SCAN by independent particles, moved to HSE06's gap, without excitons, local fields, phonons or spin–orbit coupling", "program": "dft", "known_error": "In our tests on 54 crystals with direct gaps over 1.2 eV, it missed the refractive index measured below the gap by 3% on average, while Abbe numbers were about a quarter too high, and absorption near the edge was often only half the measured."}, "notes": ["The onsets share the error of HSE06's gap. In our tests on nine compounds of Cu with an early transition metal, HSE06 was usually too wide, by 0.3 eV on average, and in two such oxides of Ag it was within 0.25.", "Coordinates of k are in the reciprocal axes of the conventional cell.", "The remaining notes are on the crystal's structure and ground state.", "r²SCAN puts Cu's and Ag's filled d levels too high, so such a compound's gap is typically 0.6 to 1.1 eV too narrow, and can close."], "caution": "Some of these results are doubtful; see the notes after them.", "values": {"refractive_index_at_long_wavelengths": 3.5, "electronic_permittivity": 12.2, "refractive_index_at_589_nm": 4.65, "refractive_index_at_589_nm_by_polarisation": {"at 15° from c": 3.99, "along b": 4.65, "at 44° from a": 5.25}, "birefringence_at_long_wavelengths": 0.474, "birefringence_at_589_nm": 1.265, "abbe_number": null, "onset_of_direct_absorption_at_1_per_μm_eV": 1.58, "onset_above_band_gap_eV": 0.86, "onset_of_direct_absorption_at_10_per_μm_eV": 2.01, "direct_absorption_at_589_nm_per_μm": 14, "efficiency_of_an_ideal_solar_cell_0.5_μm_thick_by_direct_absorption_percent": 10.9}, "structure": {"cell": {"a": 13.517, "b": 3.817, "c": 9.175, "beta": 119.58}, "sites": [["Cu", "4i", 0.4596, 0, 0.7171], ["Zr", "2a", 0, 0, 0], ["Sn", "4i", 0.1786, 0, 0.6498], ["S", "2d", 0, 0.5, 0.5], ["S", "4i", 0.152, 0, 0.3252], ["S", "4i", 0.3819, 0, 0.0329]], "relaxed_in": "r²SCAN", "starting_structure": "a calculated one, made by putting other elements into a structure from the Materials Project or the Crystallography Open Database and relaxing it with the learned potential PET-OMat"}, "ground_state": {"method": "r²SCAN", "program": "dft", "energy_above_hull_meV_per_atom": 52, "magnetic_order": "none"}, "notes_on_the_results": {"notes": ["Every transition is moved up by 0.40 eV, which makes the least direct gap 1.19 eV, as in HSE06. The band gap in HSE06 is 0.73 eV, and without phonons nothing is absorbed between the two.", "The transition across r²SCAN's least direct gap, at the zone-boundary point k = (1, 0, 0), is weak: its Kane energy 2|p|²/m is 0.05 eV, as a mean over polarisations. The first transition at that point whose mean Kane energy is 1 eV or more lies 0.37 eV higher.", "Direct absorption that is under 1 per μm, but can still matter in a thick piece, begins at the least direct gap of 1.19 eV.", "Some polarisation reaches 1 per μm at 1.50 eV, and at 1.66 eV all of them do, a spread of 0.16 eV. The first polarisation lies at 55° from c and the last at 4° from c, 59° apart.", "Up to 8 eV, the mean ε₂, smoothed, has peaks of 19 at 2.6 eV and 9.7 at 5.5 eV.", "Light of 589 nm lies above the direct gap, so the index there is the real part of a complex one, which we haven't tested and which can change fast with the wavelength. The mean index rises by 0.0159 from 656 to 486 nm, for an Abbe number of 229.2, which doesn't count, since the crystal absorbs at or near those wavelengths.", "Sunlight (AM1.5G) offers 59.2 mA/cm² above the band gap of 0.73 eV, of which a film 500 nm thick on a mirror, with no reflection at its front, absorbs 27.6 by direct transitions. With only the radiative loss of a perfect absorber with that gap, a film's efficiency would be 10.9%. With so indirect a gap a real film also absorbs with a phonon's help, as silicon does, and could be far more efficient."]}, "run_times": {"this_property": ["HSE06 single point with band energies (10 atoms, 81 k-points, bands at 7 k-points): 63 s on 16 vCPUs (Intel Xeon).", "HSE06 single point (10 atoms, 81 k-points): 68 s on 16 vCPUs (AMD EPYC).", "r²SCAN single point with independent-particle optics, 2 runs (10 atoms, 189 k-points): 30 s (1 k-point for the optics, 20 empty bands) and 13 min (45 empty bands) on 4 vCPUs (AMD EPYC).", "Together these used 87 vCPU-minutes."]}}